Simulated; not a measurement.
{"formula": "MgHfIrPt", "space_group": "I-4m2", "property": "electric field gradients and quadrupole couplings", "method": {"name": "r²SCAN", "program": "dft", "known_error": "These runs use's own PAW data, which differ from the ground state's."}, "notes": ["The gradients are for atoms at rest. Vzz is the tensor's principal value of largest size. A coupling is the size of eQVzz/h, for the isotope's tabulated quadrupole moment Q (Stone, IAEA, INDC(NDS)-0833, 2021).", "Spin–orbit coupling is left out, which can move the gradients at and beside Hf, Ir and Pt. In our tests it moved some heavy elements' by next to nothing, and Bi's in Bi₂Se₃ by over half.", "We haven't compared a gradient at Pt with measurement, so the known error doesn't cover it."], "caution": "Some of these results are doubtful; see the notes after them.", "values": {"sites": {"Mg": {"Vzz_1e21_V_per_m2": -0.08, "asymmetry": 0.0, "isotope": "25Mg", "quadrupole_coupling_size_MHz": 0.381, "highest_NQR_line_MHz": 0.114}, "Hf": {"Vzz_1e21_V_per_m2": -4.86, "asymmetry": 0.0, "isotope": "177Hf", "quadrupole_coupling_size_MHz": 396, "highest_NQR_line_MHz": 84.9}, "Ir": {"Vzz_1e21_V_per_m2": 4.08, "asymmetry": 0.0, "Vzz_axis": "along c", "isotope": "191Ir", "quadrupole_coupling_size_MHz": 80.5, "highest_NQR_line_MHz": 40.3}, "Pt": {"Vzz_1e21_V_per_m2": 7.3, "asymmetry": 0.0}}}, "structure": {"cell": {"a": 4.293, "c": 7.105}, "sites": [["Mg", "2a", 0, 0, 0], ["Hf", "2b", 0, 0, 0.5], ["Ir", "2c", 0, 0.5, 0.25], ["Pt", "2d", 0, 0.5, 0.75]], "relaxed_in": "r²SCAN", "starting_structure": "a calculated one from the Alexandria database"}, "ground_state": {"method": "r²SCAN", "program": "dft", "energy_above_hull_meV_per_atom": 23, "magnetic_order": "none"}, "notes_on_the_results": {"notes": ["By Löwdin's projections in the DFT code, Ir's d orbitals hold 8.24 electrons, and dxy + dx²−y² − (dxz + dyz)/2 − dz² is −0.09, with z along the axis of Vzz. These counts move charge from anions to cations, so they compare only between sites with like neighbours, and to about 0.03 electron. A positive imbalance makes Vzz more positive, but uneven p orbitals, which aren't counted, often outweigh it.", "The gradient at Pt is what is left of large parts that cancel.", "The gradient at Ir is less sure than the known error says.", "At Mg, Hf and Pt, a coarser mesh of k-points may change the gradient by up to a quarter, or by 0.04 × 10²¹ V/m² where it is small."]}, "run_times": {"this_property": ["r²SCAN single point with electric field gradients (4 atoms, 16,000 k-points): 4.4 min on 4 vCPUs (Intel Xeon).", "r²SCAN single point with electric field gradients on a coarser k-mesh as a check (4 atoms, 19×19×19 k-mesh): 57 s on 4 vCPUs (Intel Xeon).", "r²SCAN single point (4 atoms, 3,456 k-points): 38 s on 4 vCPUs (AMD EPYC).", "Together these used 24 vCPU-minutes."]}}